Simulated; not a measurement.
{"fragment": "SiH2Cl", "formula": "SiH2Cl", "covered_by": "acac*, 5 in the cell, or 3.4 a nm²", "abbreviations": {"acac": "acetylacetonate, C5H7O2"}, "face": "CoSi₂(111)", "about": "Part of a network of reactions for the thermal atomic layer deposition of CoSi2 on itself. The slab was cut from the crystal at rev-vdW-DF2's lattice (a = 5.349 Å), and is 10.7 Å thick, with its lowest 50% of atoms held and Si outermost. In rev-vdW-DF2 it had the lowest surface energy of 18 endings of 9 low-index faces that aren't polar, each in its smallest cell, at chemical potentials midway between those of the film's equilibria with its two neighbouring solids. In rev-vdW-DF2's tests of this slab with Cl, CO and an adatom, a finer k-mesh than the energies' moved an energy of adsorption by up to 0.02 eV (1.6%), a wider cell (where the site was the same) by 0.01 eV (1.2%), and more held layers by 0.09 eV (7.5%), where the percentages are of those energies' mean size.", "method": "Plane-wave PAW DFT in our DFT code. rev-vdW-DF2 made the structures and vibrations, from starts that learned potentials proposed, and r²SCAN+rVV10, optB88-vdW and RPBE are single points on those structures. optB88-vdW is close kin to rev-vdW-DF2, so their agreement shows little. RPBE has no dispersion, so it binds large fragments too weakly, to the slab and to each other. A star marks what is adsorbed. Energies are electronic, with no zero-point energy unless they say so. PET-MAD ran with D3 dispersion. The slab is Co48Si96, with its lowest 72 atoms held, in a cell of 1.49 nm² by 30 Å, with a dipole correction. Its k-mesh is 2×2 shifted for structures and 3×3 shifted for energies, which are extrapolated from a Gaussian smearing of 0.2 eV. Each energy had a search for lower electronic states. rev-vdW-DF2's also tested for a magnet, and the other methods have spin only where it found one. In a bond or a structure the slab's atoms are marked (s) and the layer's (l), and z is from the slab's highest atom under the layer alone. Atoms count as bonded within 1.22 times the sum of their covalent radii plus 0.1 Å, and hollows of different stacking aren't told apart. Wavenumbers are with the slab held still, so by the reduced mass the stretch of a bond to one of its atoms is too low, by up to about half where that atom is much the lighter. The layer is held still too, so the stretch of a heavy atom's bond to one of its light atoms can be several times too low. The layer's copies are spectators, and whatever the equation names is added to them. Every structure has that same count, which stay whole on the slab but are arranged anew, and its energy is taken against the layer alone, as its own search arranged it, which needn't be the lowest way. What is added can squeeze the spectators into the rest of a small cell, which can cost more than on a wide face at this coverage. Only a metal atom that is added, bare or in a complex, may bond to spectators, and not if one of its ligands is their like. Any other bond to one counts as another species, and so as another step. Whether such a layer would form, or last at a process's temperature, isn't tested here.", "the_layer_alone_in_rev-vdW-DF2": {"copies_by_their_bonds": {"O to 1 Si (×2)": 5}}, "known_errors": ["Against 9 binding energies of H, O and small molecules on Ru, Rh and Ir, derived from measurements, the mean absolute error was 0.33 eV (29% of the mean size) in rev-vdW-DF2, 0.49 (43%) in r²SCAN+rVV10, 0.33 (29%) in optB88-vdW and 0.29 (25%) in RPBE. In rev-vdW-DF2, all of them were too strong. RPBE's error is mostly that of NH₃ and two alkanes, which it binds too weakly or not at all. In rev-vdW-DF2, 7 differences between them of over 0.2 eV (0.61 on average) were 25% off, and 100% had the right sign. So rev-vdW-DF2 missed our pass mark (0.2 eV and 25%, with differences under 50% off and 85% right in sign). Trends between faces are barely tested. No measured case had a halogen, a precursor or a large ligand, or was on Mo or a compound.", "That check is of clean faces. Among spectators only two values were checked, water's binding among O on Ru and CO's barrier to burning among O on Rh (with 0.44 of a layer, against the measured 0.5), and the mean absolute error was 0.18 eV (20% of the mean size) in rev-vdW-DF2, 0.33 (37%) in r²SCAN+rVV10, 0.18 (21%) in optB88-vdW and 0.27 (30%) in RPBE. These are too few for a pass.", "A lower arrangement may exist. A fragment that is no step's reactant has seldom had such a start.", "Of 161 random states and tops on covered faces, a search twice as long from another seed found one lower by over 0.1 eV for 29 (18%), by 1.12 eV at most, and only a higher one for 25. It found one for 1 of the 2 that had none.", "In 14 random cases with no spin in the narrower cells, VASP's r²SCAN+rVV10 gave the saddles' heights over their two ends within 0.008 eV of this program's on average (1.0% of their mean size), and 0.04 eV at worst."], "search": "The learned potential PET-MAD relaxed 68 starts, and then 48 changes to the lowest. Some were set aside, as it bonded to a spectator (9 starts); it broke up (3 starts); a spectator rose out of contact with the slab (1 start). Another learned potential relaxed the lowest again. DFT relaxed 4 of the proposed structures.", "reaction": "SiH4(g) + HCl(g) → SiH2Cl* + 1.5 H2(g)", "its_energy_eV": {"covered": {"rev-vdW-DF2": -1.5, "r²SCAN+rVV10": -2.63, "optB88-vdW": -1.15, "RPBE": 0.09, "range": "2.72 eV, 203% of their mean size (1.48 eV without RPBE)", "signs": "differ, but only by RPBE's"}, "clean": {"rev-vdW-DF2": -1.74, "r²SCAN+rVV10": -1.89, "optB88-vdW": -1.72, "RPBE": -1.1}}, "rise_from_the_clean_face_eV": {"rev-vdW-DF2": 0.24, "r²SCAN+rVV10": -0.73, "optB88-vdW": 0.57, "RPBE": 1.18, "range": "1.91 eV, 281% of their mean size (1.30 eV without RPBE)", "signs": "differ"}, "in_rev-vdW-DF2": {"bonded": "Si to 1 Si", "bonded_on_the_clean_face": "Si to 1 Co and 1 Si", "bonds_to_the_slab_Å": {"Si1–Si(s)": [2.33]}, "own_bonds_Å": {"Si1–H2": 1.49, "Si1–H3": 1.49, "Si1–Cl4": 2.14}, "bader_charge_e": -0.29, "bader_charges_e": {"Si1": 1.77, "H2": -0.64, "H3": -0.64, "Cl4": -0.77}, "work_function_eV": {"the_layer_alone": 2.62, "with_it": 2.97}, "wavenumbers_cm-1": "74 85 106 165 284 444 507 722 782 902 2141 2204", "to_the_nearest_spectators_Å": ["H3–H(l) 2.01", "H3–H(l) 2.49", "Cl4–H(l) 2.55"], "structure_Å": "Si1 0.00 0.00 1.98; H2 -1.43 0.39 2.11; H3 0.17 -1.43 2.36; Cl4 0.80 0.94 3.73; Si(s) 0.47 0.46 -0.25; H(l) 1.04 -3.25 2.44; H(l) -1.32 -3.43 2.41; H(l) 2.21 3.06 3.61"}, "notes": ["Some of the clean face's values are from a cell of another width."], "notes_on_the_results": {"doubts": ["SiH2Cl*, with the layer, moves an atom of the slab by about 0.9 Å, so it doesn't simply lie on the face as that was cut."]}, "run_times": ["a search for a fragment's layers with the learned potential PET-MAD (270 atoms): 12,859 s on 16 vCPUs (AMD EPYC).", "anneals by molecular dynamics, and relaxations with a learned potential, and not DFT (214 atoms): 112 s on one shared H100.", "relaxations with a learned potential, and not DFT, 2 runs (214 to 218 atoms): 3 to 5 s each on one shared H100.", "rev-vdW-DF2 relaxation of a slab in our DFT code, 9 runs (214 to 218 atoms): 391 to 1,036 s each on 16 vCPUs (AMD EPYC, Intel Xeon).", "rev-vdW-DF2 single point on a slab in our DFT code, with a search for lower electronic states, 3 runs (214 to 218 atoms): 361 to 589 s each on 32 vCPUs (AMD EPYC).", "a search for a fragment's poses with the learned potential PET-MAD (148 atoms): 325 s on 16 vCPUs (AMD EPYC).", "a search for a fragment's poses among spectators with the learned potential PET-MAD (218 atoms): 2,058 s on 16 vCPUs (AMD EPYC).", "r²SCAN+rVV10 single point on a slab in our DFT code, with a search for lower electronic states, 2 runs (214 to 218 atoms): 208 to 353 s each on 32 vCPUs (AMD EPYC, Intel Xeon).", "optB88-vdW single point on a slab in our DFT code, with a search for lower electronic states, 2 runs (214 to 218 atoms): 65 to 121 s each on 32 vCPUs (AMD EPYC).", "RPBE single point on a slab in our DFT code, with a search for lower electronic states, 2 runs (214 to 218 atoms): 51 to 63 s each on 32 vCPUs (AMD EPYC).", "rev-vdW-DF2 single point on a slab in our DFT code, with a search for lower electronic states (214 atoms): 122 s on 16 vCPUs (Intel Xeon).", "rev-vdW-DF2 force constants of an adsorbate by finite differences in our DFT code (218 atoms): 792 s on 16 vCPUs (AMD EPYC)."]}